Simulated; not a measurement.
{"formula": "CuMnCl4", "space_group": "P2/m", "property": "band gap", "method": {"name": "HSE06, without phonons or spin–orbit coupling", "program": "dft", "known_error": "In our tests on 44 magnetic insulators of 3d metals, HSE06 missed the measured gap, mostly an edge of absorption, by 0.7 eV on average, and was usually too wide."}, "notes": ["The least direct gap is taken within one spin.", "HSE06's band edges were sought on its k-mesh, at points where the ground state's bands lie at or near their edges, and where its own levels pointed to a narrower gap. So a place that symmetry doesn't fix is usually taken from those bands, and is only rough.", "HSE06 can hold up moments and open a false gap in a compound that is really a metal, as many with one d electron or a mixed valence are.", "Coordinates of k are in the reciprocal axes of the conventional cell.", "The remaining notes are on the crystal's structure and ground state.", "r²SCAN binds monovalent Cu in halides too weakly against divalent Cu and the metal, by 0.3 to 0.5 eV for each Cu atom in our tests against measurement. So it makes the real CuCl, CuBr and CuI unstable, and halides with less Cu too stable.", "r²SCAN+U+rVV10 can choose the wrong magnetic order, or give one to a crystal that really has none."], "caution": "The crystal's structure or ground state is in some doubt; see the notes after the results.", "values": {"band_gap_eV": 0.98, "gap_type": "indirect", "valence_top_at": "zone-boundary point k = (0.5, 0.5, −0.5)", "conduction_bottom_at": "near k = (0, 0.25, 0.5)", "least_direct_gap_eV": 1.43, "least_direct_gap_at": "zone-boundary point k = (0, 0.5, 0)", "sizes_of_the_largest_moments_within_atomic_spheres_μB": {"Mn": 4.44, "Cu": 0.68, "Cl": 0.11}}, "structure": {"cell": {"a": 6.3, "b": 3.459, "c": 6.477, "beta": 113.25}, "sites": [["Cu", "1a", 0, 0, 0], ["Mn", "1f", 0, 0.5, 0.5], ["Cl", "2m", 0.2545, 0, 0.7418], ["Cl", "2n", 0.2219, 0.5, 0.2266]], "relaxed_in": "r²SCAN+U+rVV10 (U = 1.7 eV on Mn)", "starting_structure": "a calculated one from the Open Quantum Materials Database"}, "ground_state": {"method": "r²SCAN+U+rVV10", "program": "dft", "energy_above_hull_meV_per_atom": 39, "band_gap_eV": 0.0, "magnetic_order": "ferrimagnetic", "kind_of_order_is_decided_in_this_method": false}, "notes_on_the_results": {"notes": ["Both edges belong to the majority spin.", "The structure was relaxed as a metal's, since r²SCAN+U+rVV10 leaves it no gap.", "The remaining notes are on the crystal's structure and ground state.", "The magnetic order is undecided, since the lowest states are too close to rank with confidence.", "The crystal comes out as a metal with its U, which suits insulators: a U favours moments, and an order of charges or orbitals that would open a gap can be missed."]}, "run_times": {"this_property": ["HSE06 single point with band energies, 3 runs (6 atoms, 128 k-points, spin-polarised): from 29 s (bands at 6 k-points) to 73 s (bands at 5 k-points) on 16 vCPUs (Intel Xeon), summing to 2.8 min.", "PBEsol+U single point, 2 runs (6 atoms, 30 k-points, spin-polarised): 6 s each on 4 vCPUs (Intel Xeon).", "PBEsol+U search for the lowest filling of the orbitals (6 atoms, 30 k-points, spin-polarised, light settings): 6 s on 4 vCPUs (Intel Xeon).", "Together these used 46 vCPU-minutes."]}}